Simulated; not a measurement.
{"formula": "FrScO2", "space_group": "Pna2_1", "property": "refractive index and optical absorption", "method": {"name": "r²SCAN by independent particles, moved to HSE06's gap, without excitons, local fields, phonons or spin–orbit coupling", "program": "dft", "known_error": "In our tests on 54 crystals with direct gaps over 1.2 eV, it missed the refractive index measured below the gap by 3% on average, while Abbe numbers were about a quarter too high, and absorption near the edge was often only half the measured."}, "notes": ["The remaining notes are on the crystal's structure and ground state.", "Rough estimates, from structures that learned potentials relaxed, put some other structures of this formula higher, and DFT didn't calculate them.", "Nearly all the compounds of Fr from which the hull is built are copies of like elements' compounds, so a missing competing phase is likelier than usual.", "The gap in r²SCAN is typically 20 to 30% too narrow, by our tests."], "structure": {"cell": {"a": 6.353, "b": 8.659, "c": 6.358}, "sites": [["Fr", "4a", 0.061, 0.1217, 0], ["Sc", "4a", 0.0403, 0.6265, 0.0071], ["O", "4a", 0.0069, 0.533, 0.2889], ["O", "4a", 0.1668, 0.2028, 0.4794]], "relaxed_in": "r²SCAN", "starting_structure": "a guess, made by putting other elements into another crystal's structure, with its cell estimated from like compounds, by learned potentials and a fit to DFT's volumes"}, "values": {"refractive_index_at_long_wavelengths": 1.83, "electronic_permittivity": 3.36, "refractive_index_at_589_nm": 1.87, "refractive_index_at_589_nm_by_polarisation": {"along a": 1.87, "along b": 1.86, "along c": 1.87}, "birefringence_at_long_wavelengths": 0.012, "birefringence_at_589_nm": 0.013, "abbe_number": 36, "onset_of_direct_absorption_at_1_per_μm_eV": 5.41, "onset_above_band_gap_eV": 0.8, "onset_of_direct_absorption_at_10_per_μm_eV": 6.12, "direct_absorption_at_589_nm_per_μm": 0, "efficiency_of_an_ideal_solar_cell_0.5_μm_thick_by_direct_absorption_percent": 0.0}, "ground_state": {"method": "r²SCAN", "program": "dft", "energy_above_hull_meV_per_atom": 0, "magnetic_order": "none"}, "notes_on_the_results": {"notes": ["Every transition is moved up by 0.71 eV, which makes the least direct gap 4.61 eV, as in HSE06. That is also its band gap.", "The transition across r²SCAN's least direct gap, at Γ, is forbidden or nearly so: its Kane energy 2|p|²/m is under 0.01 eV. The first transition at that point whose mean Kane energy is 1 eV or more lies 0.72 eV higher.", "Direct absorption that is under 1 per μm, but can still matter in a thick piece, begins at the least direct gap of 4.61 eV.", "Some polarisation reaches 1 per μm at 5.36 eV, and at 5.46 eV all of them do, a spread of 0.10 eV. By axis, it is first reached at 5.46 eV along a, 5.41 eV along b and 5.36 eV along c.", "Up to 12 eV, the mean ε₂, smoothed by 0.1 eV, has a peak of 5.4 at 8.0 eV.", "The onsets share the error of HSE06's gap. In our tests on crystals other than halides to which it gave 4 to 6 eV, HSE06 missed 14 measured band gaps by 0.4 eV on average, nearly always too narrow, and 28 edges of absorption by as much, either way."]}, "run_times": {"this_property": ["HSE06 single point with band energies (16 atoms, 3×3×3 k-mesh, bands at 8 k-points): 25 s on 32 vCPUs (Intel Xeon).", "r²SCAN single point with independent-particle optics, 2 runs (16 atoms, 72 k-points): 60 s (1 k-point for the optics, 55 empty bands) and 13 min (86 empty bands, k·p interpolation between the k-points) on 4 vCPUs (Intel Xeon).", "Together these used 68 vCPU-minutes."]}}